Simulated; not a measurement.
{"formula": "CeU2O7", "space_group": "C2/m", "property": "electric field gradients and quadrupole couplings", "method": {"name": "r²SCAN+U (U = 1 eV on Ce and 1 eV on uranium)", "program": "dft", "known_error": "In our tests on 74 crystals, none a known magnet or with a U, 83 quadrupole couplings lay typically 10% from the measured ones, but small ones can be far off, and in four salts with nearly degenerate d orbitals Fe's Mössbauer splittings were mostly 1.6 to 3 times too large."}, "notes": ["The gradients are for atoms at rest. Vzz is the tensor's principal value of largest size. A coupling is the size of eQVzz/h, for the isotope's tabulated quadrupole moment Q (Stone, IAEA, INDC(NDS)-0833, 2021). A site's number counts its element's sites in the structure's order.", "Spin–orbit coupling is left out, which can move the gradients at and beside Ce and U. In our tests it moved some heavy elements' by next to nothing, and Bi's in Bi₂Se₃ by over half.", "The gradients are those of the magnetic state, whose order, uneven filling of the orbitals or slight distortion can give a site a gradient or an asymmetry that the structure's symmetry forbids. Where it makes a site's atoms differ, the largest is given. An NQR line leaves out the hyperfine field of that order, which would split it.", "The remaining notes are on the crystal's structure and ground state.", "The ground state's moments on uranium are the spins alone, without the orbital moments that spin–orbit coupling brings. The real moments on uranium, and their order, may be quite different, or they may vanish.", "The ground state's two gaps alone don't show whether spin–orbit coupling has inverted the bands.", "In our tests on UO₂, CeO₂ and CeF₃, the gap in r²SCAN+U was about 1 to 3 eV too narrow (against the measured gaps in Chen and Kaltsoyannis, J. Phys. Chem. C 126, 11426, 2022; Lukens et al., Chemical Science, 2023; and Itoh et al., Journal of Luminescence, 2009).", "With spin–orbit coupling a gap in r²SCAN+U is usually too narrow, unless the bands are inverted, so it needn't be nearer the real one than the gap without.", "r²SCAN+U can choose the wrong magnetic order, or give one to a crystal that really has none."], "caution": "Some of these results are doubtful; see the notes after them.", "structure": {"cell": {"a": 6.521, "b": 3.995, "c": 10.594, "beta": 103.73}, "sites": [["Ce", "2a", 0, 0, 0], ["U", "4i", 0.4407, 0, 0.2994], ["O", "2d", 0, 0.5, 0.5], ["O", "4i", 0.0802, 0, 0.2221], ["O", "4i", 0.2205, 0, 0.6672], ["O", "4i", 0.3638, 0, 0.0785]], "relaxed_in": "r²SCAN+U (U = 1 eV on Ce and 1 eV on uranium)", "starting_structure": "a calculated one from the Alexandria database"}, "values": {"sites": {"Ce": {"Vzz_1e21_V_per_m2": null}, "U": {"Vzz_1e21_V_per_m2": null}, "O1": {"Vzz_1e21_V_per_m2": 3.08, "asymmetry": 0.08, "Vzz_axis": "towards a neighbouring U", "isotope": "17O", "quadrupole_coupling_size_MHz": 1.91, "highest_NQR_line_MHz": 0.571}, "O2": {"Vzz_1e21_V_per_m2": 1.42, "asymmetry": 0.87, "Vzz_axis": "at 15° to its shortest bond (to Ce)", "isotope": "17O", "quadrupole_coupling_size_MHz": 0.882, "highest_NQR_line_MHz": 0.238}, "O3": {"Vzz_1e21_V_per_m2": -1.99, "asymmetry": 0.41, "Vzz_axis": "at 83° to its shortest bond (to U)", "isotope": "17O", "quadrupole_coupling_size_MHz": 1.23, "highest_NQR_line_MHz": 0.359}, "O4": {"Vzz_1e21_V_per_m2": -0.62, "asymmetry": 0.99, "isotope": "17O", "quadrupole_coupling_size_MHz": 0.385, "highest_NQR_line_MHz": 0.102}}}, "ground_state": {"method": "r²SCAN+U", "program": "dft", "energy_above_hull_meV_per_atom": 62, "magnetic_order": "antiferromagnetic"}, "notes_on_the_results": {"notes": ["In 10²¹ V/m², Vzz comes out as −11.2 (asymmetry 0.39) at Ce and +19.1 (asymmetry 0.94) at U. That isn't given as a value, since the f shell may be partly filled, and this calculation can't be relied on for which of its orbitals are filled.", "By Löwdin's projections, O1's p orbital along the axis of Vzz holds 1.46 electrons, and the two across it 1.60 each on average; O2's p orbital along the axis of Vzz holds 1.57 electrons, and the two across it 1.61 each on average; O3's p orbital along the axis of Vzz holds 1.64 electrons, and the two across it 1.56 each on average. These counts move charge from anions to cations, so they compare only between sites with like neighbours, and to about 0.03 electron. In our tests an imbalance of under 0.2 electron followed the gradient poorly.", "Where the asymmetry is near 1, Vzz's sign and axis say little.", "The remaining notes are on the crystal's structure and ground state.", "The crystal's relaxation began in space group R-3m with 10 atoms in the primitive cell, and didn't keep that symmetry.", "The electrons with a U may settle in several states, and this is the lowest that a search found in this cell. An order of f orbitals can distort a crystal far more here than it really does."]}, "run_times": {"this_property": ["r²SCAN+U single point with electric field gradients (20 atoms, 392 k-points, spin-polarised): 1.7 min on 16 vCPUs (AMD EPYC).", "r²SCAN+U single point (20 atoms, 392 k-points, spin-polarised): 2.2 min on 16 vCPUs (AMD EPYC).", "Together these used 62 vCPU-minutes."]}}